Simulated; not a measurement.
{"formula": "NiPS3", "space_group": "C2/m", "property": "band gap", "method": {"name": "HSE06, without phonons or spin–orbit coupling", "program": "dft", "known_error": "In our tests on 44 magnetic insulators of 3d metals, HSE06 missed the measured gap, mostly an edge of absorption, by 0.7 eV on average, and was usually too wide."}, "notes": ["Whether the gap is direct is judged in the zone of the magnetic cell, which is twice as large as the crystal's primitive cell and folds its bands.", "HSE06 can open a false gap in a magnetic chalcogenide, pnictide or intermetallic compound of V, Cr, Fe, Co or Ni that is really a metal, or make a real gap far too wide: in one of our tests three times the measured one.", "Excitations within a partly filled d shell can absorb light far below this gap.", "The remaining notes are on the crystal's structure and ground state.", "r²SCAN+rVV10 can choose the wrong magnetic order, or give one to a crystal that really has none."], "structure": {"cell": {"a": 5.806, "b": 10.053, "c": 6.628, "beta": 106.89}, "sites": [["Ni", "4g", 0, 0.1666, 0], ["P", "4i", 0.4423, 0, 0.8295], ["S", "4i", 0.2385, 0, 0.241], ["S", "8j", 0.2516, 0.3288, 0.2403]], "relaxed_in": "r²SCAN+rVV10", "starting_structure": "a calculated one from the Materials Project"}, "values": {"band_gap_eV": 2.94, "gap_type": "indirect", "least_direct_gap_eV": 3.01}, "measured": ["Measured: band gap 1.6 eV (monoclinic, approximate).", "Measured: band gap 1.6 eV.", "Measured: optical gap 1.8 eV (roughly, the onset of absorption above weak d–d peaks, between 10 and 400 K, by spectroscopic ellipsometry, on a single crystal).", "Measured: optical gap 1.6 eV (monoclinic)."], "ground_state": {"method": "r²SCAN+rVV10", "program": "dft", "energy_above_hull_meV_per_atom": 0, "band_gap_eV": 1.54, "magnetic_order": "antiferromagnetic"}, "run_times": {"this_property": ["HSE06 single point with band energies (20 atoms, 18 k-points, bands at 7 k-points, spin-polarised): 4.4 min on 16 vCPUs (AMD EPYC)."]}}